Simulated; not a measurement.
{"formula": "Na2USe4", "space_group": "Cmmm", "property": "band gap", "method": {"name": "HSE06, without phonons or spin–orbit coupling, but for the values that name the coupling", "program": "dft", "known_error": "In our three tests on gaps that end in an empty f level, HSE06 without spin–orbit coupling lay 0 to 1.1 eV above the measured optical gap."}, "notes": ["The change that spin–orbit coupling makes to the gap is from HSE06 made self-consistent with it.", "Coordinates of k are in the reciprocal axes of the conventional cell.", "The remaining notes are on the crystal's structure and ground state.", "The ground state's two gaps alone don't show whether spin–orbit coupling has inverted the bands."], "values": {"band_gap_eV": 1.2, "gap_type": "indirect", "valence_top_at": "zone-boundary point k = (0, 1, 0)", "conduction_bottom_at": "zone-boundary point k = (0.5, 0.5, 0.5)", "least_direct_gap_eV": 1.54, "least_direct_gap_at": "zone-boundary point k = (0, 1, 0.5)", "band_gap_with_spin_orbit_eV": 0.95, "least_direct_gap_with_spin_orbit_eV": 1.24}, "structure": {"cell": {"a": 8.166, "b": 11.856, "c": 4.182}, "sites": [["Na", "4e", 0.25, 0.25, 0], ["U", "2c", 0.5, 0, 0.5], ["Se", "4g", 0.2819, 0, 0], ["Se", "4j", 0, 0.2802, 0.5]], "relaxed_in": "r²SCAN+rVV10", "starting_structure": "a calculated one from the Alexandria database"}, "ground_state": {"method": "r²SCAN+rVV10", "program": "dft", "energy_above_hull_meV_per_atom": 132, "band_gap_eV": 0.57, "band_gap_with_spin_orbit_eV": 0.3, "magnetic_order": "none"}, "run_times": {"this_property": ["HSE06 single point with band energies, 2 runs (7 atoms): 32 s (54 k-points, bands at 4 k-points) and 60 s (105 k-points, bands at 5 k-points) on 16 vCPUs (AMD EPYC).", "HSE06+SOC single point with band energies (7 atoms, 54 k-points, bands at 2 k-points): 3.1 min on 16 vCPUs (AMD EPYC).", "Together these used 74 vCPU-minutes."]}}